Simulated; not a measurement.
{"formula": "LiO2", "space_group": "P2_1/c", "property": "plasma frequency and Fermi velocity", "method": {"name": "r²SCAN", "program": "The DFT code and BoltzTraP2 26.3.1", "known_error": "In our tests on 28 metals, its plasma frequencies missed the measured ones by 13% in the median and were mostly too high, most of all in the magnets Fe and FeSn, at 1.7 and 2.6 times the measured."}, "notes": ["BoltzTraP2 interpolated the bands from 1162 irreducible k-points. The sums over the Fermi surface are at 300 K, without spin–orbit coupling. The plasma frequency is Drude's, unscreened. All electrons are taken to have one mean free path λ, which isn't calculated. Correlations that make electrons heavier are left out.", "These are the figures of the magnetic order that is given, and can change much with that order.", "The remaining notes are on the crystal's structure and ground state.", "r²SCAN can give a metal moments that are too large, or that the real one lacks, and can choose the wrong order."], "caution": "Some of these results are doubtful; see the notes after them.", "values": {"plasma_frequency_eV": 0.28, "rms_fermi_velocity_1e5_m_per_s": 0.76, "resistivity_times_mean_free_path_1e-16_ohm_m2": 503, "lowest_plasma_frequency_eV": 0.23, "highest_plasma_frequency_eV": 0.32, "resistivity_times_mean_free_path_along_best_axis_1e-16_ohm_m2": 409, "resistivity_times_mean_free_path_along_worst_axis_1e-16_ohm_m2": 654, "spin_polarisation_of_current_percent": -100}, "structure": {"cell": {"a": 4.549, "b": 4.818, "c": 6.292, "beta": 114.83}, "sites": [["Li", "4e", 0.2154, 0.1865, 0.2039], ["O", "4e", 0.0945, 0.7232, 0.6543], ["O", "4e", 0.3242, 0.5873, 0.2002]], "relaxed_in": "r²SCAN", "starting_structure": "a guess, made by putting other elements into another crystal's structure, and relaxing or resizing it with learned potentials"}, "ground_state": {"method": "r²SCAN", "program": "dft", "energy_above_hull_meV_per_atom": 78, "magnetic_order": "ferromagnetic", "kind_of_order_is_decided_in_this_method": false}, "notes_on_the_results": {"notes": ["The plasma frequency is 0.32 eV along b, 0.29 at 4° from the normal to the bc plane and 0.23 at 4° from c, with a root mean square of 0.28.", "The resistivity times λ is 409 × 10⁻¹⁶ Ω m² along b, 501 at 6° from the normal to the bc plane and 654 at 6° from c, with a harmonic mean of 503.", "The mean plasma frequency is 0.00 eV for the majority spin and 0.28 eV for the minority spin, which add in squares. In these sums the two spins have 0.00 and 0.06 states per eV and atom. With one relaxation time, the current's spin polarisation is 100%, in favour of the minority spin.", "In this method it has few carriers, whose number rests on a slight overlap of the bands, so these figures are only rough.", "The remaining notes are on the crystal's structure and ground state.", "The crystal's relaxation moved far from the starting structure.", "Another structure of this formula, one from the Materials Project in space group Pnnm, lies 38 meV per atom below the crystal.", "The magnetic order is undecided, since the lowest states are too close to rank with confidence.", "The gap depends on the order: in r²SCAN and on the same k-points, another state, with opposed spins and no net moment, has a gap of 0.31 eV.", "The crystal's O₂ or O₃ groups have unpaired electrons, which r²SCAN spreads into a band. The superoxides of K, Rb and Cs are really insulators (Kováčik et al., 2012, arXiv:1206.1423), and this crystal may well be one too."]}, "run_times": {"this_property": ["r²SCAN single point with band energies, 5 runs (12 atoms, 672 k-points, spin-polarised): from 13 s (bands at 320 k-points) to 24 s (bands at 1,162 k-points) on 16 vCPUs (AMD EPYC), summing to 96 s.", "BoltzTraP2, band interpolation and Boltzmann transport, 3 runs (12 atoms): from 3 s (7 bands, 168 irreducible k-points) to 7 s (7 bands, 1,162 irreducible k-points) on 4 vCPUs (Intel Xeon), summing to 13 s.", "Together these used 26 vCPU-minutes."]}}